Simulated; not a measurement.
{"formula": "Zr6RhPd", "space_group": "R-3", "property": "plasma frequency and Fermi velocity", "method": {"name": "r²SCAN", "program": "The DFT code and BoltzTraP2 26.3.1", "known_error": "In our tests on 28 metals, its plasma frequencies missed the measured ones by 13% in the median and were mostly too high, most of all in the magnets Fe and FeSn, at 1.7 and 2.6 times the measured."}, "notes": ["BoltzTraP2 interpolated the bands from 1732 irreducible k-points. The sums over the Fermi surface are at 300 K, without spin–orbit coupling. The plasma frequency is Drude's, unscreened. All electrons are taken to have one mean free path λ, which isn't calculated. Correlations that make electrons heavier are left out."], "structure": {"cell": {"a": 7.935, "c": 8.949}, "sites": [["Zr", "18f", 0.0078, 0.2409, 0.2393], ["Rh", "3a", 0, 0, 0], ["Pd", "3b", 0, 0, 0.5]], "relaxed_in": "r²SCAN", "starting_structure": "a calculated one from the Alexandria database"}, "values": {"plasma_frequency_eV": 3.13, "rms_fermi_velocity_1e5_m_per_s": 2.82, "resistivity_times_mean_free_path_1e-16_ohm_m2": 15.4, "lowest_plasma_frequency_eV": 3.09, "highest_plasma_frequency_eV": 3.22, "resistivity_times_mean_free_path_along_best_axis_1e-16_ohm_m2": 14.9, "resistivity_times_mean_free_path_along_worst_axis_1e-16_ohm_m2": 15.6}, "ground_state": {"method": "r²SCAN", "program": "dft", "energy_above_hull_meV_per_atom": 95, "magnetic_order": "none"}, "notes_on_the_results": {"notes": ["The plasma frequency is 3.09 eV in the ab plane and 3.22 along c, with a root mean square of 3.13. On their own k-mesh, these sums have 0.96 states per eV and atom at the Fermi level.", "The resistivity times λ is 15.6 × 10⁻¹⁶ Ω m² in the ab plane and 14.9 along c, with a harmonic mean of 15.4.", "The remaining notes are on the crystal's structure and ground state.", "The crystal's relaxation began in space group P-1 with 8 atoms in the primitive cell, and ended within 0.03 Å of the higher symmetry of space group R-3."]}, "run_times": {"this_property": ["r²SCAN single point with band energies, 6 runs (8 atoms, 280 k-points): from 17 s (bands at 220 k-points) to 29 s (bands at 866 k-points) on 16 vCPUs, summing to 2.2 min.", "BoltzTraP2, band interpolation and Boltzmann transport, 3 runs (8 atoms, 8 bands): from 4 s (220 irreducible k-points) to 13 s (1,732 irreducible k-points) on 4 vCPUs (Intel Xeon), summing to 21 s.", "Together these used 37 vCPU-minutes."]}}